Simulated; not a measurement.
{"formula": "BaICl", "space_group": "Pnma", "property": "band gap", "method": {"name": "HSE06, without phonons or spin–orbit coupling, but for the values that name the coupling", "program": "dft"}, "notes": ["The change that spin–orbit coupling makes to the gap is from HSE06 made self-consistent with it."], "structure": {"cell": {"a": 8.538, "b": 4.984, "c": 9.67}, "sites": [["Ba", "4c", 0.2185, 0.25, 0.1201], ["I", "4c", 0.4763, 0.25, 0.8284], ["Cl", "4c", 0.3548, 0.25, 0.4326]], "relaxed_in": "r²SCAN+rVV10", "starting_structure": "a guess, made by putting other elements into another crystal's structure, and relaxing or resizing it with learned potentials"}, "values": {"band_gap_eV": 4.65, "gap_type": "direct", "valence_top_at": "Γ", "conduction_bottom_at": "Γ", "least_direct_gap_eV": 4.65, "band_gap_with_spin_orbit_eV": 4.4, "least_direct_gap_with_spin_orbit_eV": 4.4}, "ground_state": {"method": "r²SCAN+rVV10", "program": "dft", "energy_above_hull_meV_per_atom": 0, "band_gap_eV": 4.06, "band_gap_with_spin_orbit_eV": 3.83, "magnetic_order": "none"}, "notes_on_the_results": {"on_the_method": {"known_error": "In our tests on ten ionic halides to which it gave 4 to 6 eV, HSE06 was 1.1 to 2.6 eV narrower than the measured band gap."}}, "run_times": {"this_property": ["HSE06 single point with band energies (12 atoms, 16 k-points, bands at 4 k-points): 12 s on 16 vCPUs (AMD EPYC).", "HSE06 single point (12 atoms, 8 k-points): 8 s on 16 vCPUs (AMD EPYC).", "HSE06+SOC single point (12 atoms, 8 k-points): 36 s on 16 vCPUs (AMD EPYC).", "Together these used 15 vCPU-minutes."]}}